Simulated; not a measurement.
{"formula": "Ba3Te4O11", "space_group": "P-1", "property": "electric field gradients and quadrupole couplings", "method": {"name": "r²SCAN", "program": "dft", "known_error": "In our tests on 74 crystals, 83 quadrupole couplings of various elements lay typically 10% from the measured ones, and within 25% four times in five, though small ones can be far off."}, "notes": ["The gradients are for atoms at rest. Vzz is the tensor's principal value of largest size. A coupling is the size of eQVzz/h, for the isotope's tabulated quadrupole moment Q (Stone, IAEA, INDC(NDS)-0833, 2021). A site's number counts its element's sites in the structure's order.", "Spin–orbit coupling is left out, which can move the gradients at and beside Te. In our tests it moved some heavy elements' by next to nothing, and Bi's in Bi₂Se₃ by over half.", "The remaining notes are on the crystal's structure and ground state.", "The gap in r²SCAN is typically 20 to 30% too narrow, by our tests."], "values": {"sites": {"Ba1": {"Vzz_1e21_V_per_m2": -9.81, "asymmetry": 0.45, "isotope": "137Ba", "quadrupole_coupling_size_MHz": 56.0, "highest_NQR_line_MHz": 28.9}, "Ba2": {"Vzz_1e21_V_per_m2": -7.6, "asymmetry": 0.35, "isotope": "137Ba", "quadrupole_coupling_size_MHz": 43.4, "highest_NQR_line_MHz": 22.1}, "Ba3": {"Vzz_1e21_V_per_m2": 8.99, "asymmetry": 0.17, "isotope": "137Ba", "quadrupole_coupling_size_MHz": 51.3, "highest_NQR_line_MHz": 25.8}, "Te1": {"Vzz_1e21_V_per_m2": -51.9, "asymmetry": 0.7}, "Te2": {"Vzz_1e21_V_per_m2": -45.1, "asymmetry": 0.16}, "Te3": {"Vzz_1e21_V_per_m2": -51.0, "asymmetry": 0.61}, "Te4": {"Vzz_1e21_V_per_m2": -44.5, "asymmetry": 0.23}, "O1": {"Vzz_1e21_V_per_m2": 10.8, "asymmetry": 0.12, "Vzz_axis": "towards a neighbouring Te", "isotope": "17O", "quadrupole_coupling_size_MHz": 6.66, "highest_NQR_line_MHz": 1.99}, "O2": {"Vzz_1e21_V_per_m2": 11.7, "asymmetry": 0.25, "Vzz_axis": "towards a neighbouring Te", "isotope": "17O", "quadrupole_coupling_size_MHz": 7.25, "highest_NQR_line_MHz": 2.15}, "O3": {"Vzz_1e21_V_per_m2": 11.6, "asymmetry": 0.13, "Vzz_axis": "towards a neighbouring Te", "isotope": "17O", "quadrupole_coupling_size_MHz": 7.19, "highest_NQR_line_MHz": 2.15}, "O4": {"Vzz_1e21_V_per_m2": 9.26, "asymmetry": 0.37, "Vzz_axis": "towards a neighbouring Te", "isotope": "17O", "quadrupole_coupling_size_MHz": 5.74, "highest_NQR_line_MHz": 1.68}, "O5": {"Vzz_1e21_V_per_m2": 11.6, "asymmetry": 0.07, "Vzz_axis": "towards a neighbouring Te", "isotope": "17O", "quadrupole_coupling_size_MHz": 7.18, "highest_NQR_line_MHz": 2.15}, "O6": {"Vzz_1e21_V_per_m2": 11.1, "asymmetry": 0.27, "Vzz_axis": "towards a neighbouring Te", "isotope": "17O", "quadrupole_coupling_size_MHz": 6.87, "highest_NQR_line_MHz": 2.03}, "O7": {"Vzz_1e21_V_per_m2": 10.8, "asymmetry": 0.45, "Vzz_axis": "at 20° to its shortest bond (to Te)", "isotope": "17O", "quadrupole_coupling_size_MHz": 6.65, "highest_NQR_line_MHz": 1.92}, "O8": {"Vzz_1e21_V_per_m2": 10.8, "asymmetry": 0.11, "Vzz_axis": "towards a neighbouring Te", "isotope": "17O", "quadrupole_coupling_size_MHz": 6.66, "highest_NQR_line_MHz": 1.99}, "O9": {"Vzz_1e21_V_per_m2": 11.0, "asymmetry": 0.08, "Vzz_axis": "towards a neighbouring Te", "isotope": "17O", "quadrupole_coupling_size_MHz": 6.8, "highest_NQR_line_MHz": 2.04}, "O10": {"Vzz_1e21_V_per_m2": 11.3, "asymmetry": 0.17, "Vzz_axis": "towards a neighbouring Te", "isotope": "17O", "quadrupole_coupling_size_MHz": 7.0, "highest_NQR_line_MHz": 2.09}, "O11": {"Vzz_1e21_V_per_m2": 11.5, "asymmetry": 0.02, "Vzz_axis": "towards a neighbouring Te", "isotope": "17O", "quadrupole_coupling_size_MHz": 7.11, "highest_NQR_line_MHz": 2.13}}}, "structure": {"cell": {"a": 7.948, "b": 9.518, "c": 10.079, "alpha": 97.93, "beta": 110.9, "gamma": 103.06}, "sites": [["Ba", "2i", 0.1416, 0.4089, 0.1767], ["Ba", "2i", 0.2839, 0.5432, 0.6269], ["Ba", "2i", 0.3097, 0.015, 0.1131], ["Te", "2i", 0.0497, 0.7596, 0.2829], ["Te", "2i", 0.0776, 0.8773, 0.7029], ["Te", "2i", 0.4391, 0.1935, 0.5387], ["Te", "2i", 0.4716, 0.3078, 0.943], ["O", "2i", 0.0039, 0.0573, 0.1535], ["O", "2i", 0.0581, 0.6771, 0.1082], ["O", "2i", 0.0657, 0.602, 0.3721], ["O", "2i", 0.1474, 0.2787, 0.4129], ["O", "2i", 0.2097, 0.7601, 0.8051], ["O", "2i", 0.264, 0.3518, 0.8104], ["O", "2i", 0.334, 0.8658, 0.3606], ["O", "2i", 0.4, 0.3156, 0.1], ["O", "2i", 0.405, 0.1023, 0.8787], ["O", "2i", 0.4612, 0.6075, 0.3608], ["O", "2i", 0.4817, 0.2069, 0.372]], "relaxed_in": "r²SCAN", "starting_structure": "a measured one from the Crystallography Open Database"}, "ground_state": {"method": "r²SCAN", "program": "dft", "energy_above_hull_meV_per_atom": 0, "magnetic_order": "none"}, "notes_on_the_results": {"notes": ["By Löwdin's projections, O2's p orbital along the axis of Vzz holds 1.45 electrons, and the two across it 1.78 each on average; O3's p orbital along the axis of Vzz holds 1.45 electrons, and the two across it 1.78 each on average; O5's p orbital along the axis of Vzz holds 1.46 electrons, and the two across it 1.78 each on average. These counts move charge from anions to cations, so they compare only between sites with like neighbours, and to about 0.03 electron. In our tests such counts followed large changes of a gradient, but not always those of about 10%."]}, "run_times": {"this_property": ["r²SCAN single point with electric field gradients (36 atoms, 72 k-points): 29 s on 16 vCPUs (AMD EPYC).", "r²SCAN single point (36 atoms, 72 k-points): 42 s on 16 vCPUs (AMD EPYC).", "Together these used 19 vCPU-minutes."]}}